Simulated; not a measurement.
{"formula": "Ba3Ge2B6O16", "space_group": "P-1", "property": "Seebeck coefficient against doping and temperature", "of": {"carriers": "holes"}, "method": {"name": "Boltzmann equation at a constant relaxation time, on HSE06's bands with spin–orbit coupling, as our own script fitted them to its levels and r²SCAN's", "program": "The DFT code and BoltzTraP2 26.3.1", "known_error": "In our only tests with gaps over 1 eV in r²SCAN, on three oxides and TiCoSb, whose gaps reach 2.2 eV, it fell short of all 14 measured coefficients, typically by a third. Our checks add no k-points between the lines that a note describes, so a value can occasionally be off by several times what they show, above all where many bands cross near an edge, as in a supercell."}, "notes": ["Each mass is that of one parabolic band with as many holes and the same conductivity or Seebeck coefficient.", "The values without an axis are for grains of all orientations side by side. In so low a symmetry the axes are the conductivity's principal ones, which are found anew at each doping and temperature.", "While one sign of carrier conducts, the coefficient depends on how the relaxation time changes with energy, and not on its length. The second set of values has scattering in proportion to the density of states, which in doped crystals missed measurements by more, nearly always falling short, and sometimes had the wrong sign.", "Doping only moves the Fermi level in the static crystal's bands, which is crude at 10²¹ per cm³. Phonon drag and polarons are left out, and whether the crystal can be so doped or so heated isn't calculated.", "The remaining notes are on the crystal's structure and ground state.", "The gap in r²SCAN is typically 20 to 30% too narrow, by our tests."], "caution": "Some of these results are doubtful; see the notes after them.", "values": {"net_doping_per_cm3": [1e+18, 1e+19, 1e+20, 1e+21], "seebeck_coefficient_microvolt_per_K": {"300 K": [721, 523, 325, 132], "600 K": [774, 576, 377, 177], "900 K": [797, 598, 400, 199]}, "seebeck_coefficient_with_scattering_by_density_of_states_microvolt_per_K": {"300 K": [672, 473, 277, 97], "600 K": [755, 557, 359, 166], "900 K": [792, 593, 395, 197]}, "seebeck_coefficient_by_axis_microvolt_per_K": {"best conducting": {"300 K": [722, 524, 326, 131], "600 K": [768, 570, 371, 169], "900 K": [788, 590, 391, 189]}, "second": {"300 K": [712, 514, 317, 126], "600 K": [769, 570, 372, 174], "900 K": [798, 600, 401, 204]}, "third": {"300 K": [732, 534, 337, 153], "600 K": [818, 620, 422, 226], "900 K": [835, 637, 438, 234]}}, "conductivity_over_relaxation_time_1e18_per_ohm_m_s": {"300 K": [0.0037, 0.037, 0.37, 3.0], "600 K": [0.0021, 0.021, 0.21, 1.9], "900 K": [0.0015, 0.015, 0.15, 1.4]}, "conductivity_over_relaxation_time_by_axis_1e18_per_ohm_m_s": {"best conducting": {"300 K": [0.0078, 0.078, 0.76, 6.3], "600 K": [0.0044, 0.044, 0.43, 3.7], "900 K": [0.003, 0.03, 0.29, 2.6]}, "second": {"300 K": [0.0024, 0.024, 0.23, 1.8], "600 K": [0.0013, 0.013, 0.13, 1.1], "900 K": [0.00091, 0.0091, 0.09, 0.82]}, "third": {"300 K": [0.001, 0.01, 0.099, 0.81], "600 K": [0.00074, 0.0074, 0.074, 0.69], "900 K": [0.00064, 0.0064, 0.064, 0.61]}}, "fermi_level_below_the_valence_band_top_eV": {"300 K": [-0.16, -0.1, -0.04, 0.03], "600 K": [-0.39, -0.27, -0.15, -0.02], "900 K": [-0.62, -0.44, -0.26, -0.07]}, "conductivity_mass_in_electron_masses": {"300 K": [7.5, 7.6, 7.7, 9.5], "600 K": [13, 13, 13, 15], "900 K": [19, 19, 19, 21]}, "seebeck_mass_in_electron_masses": {"300 K": [5.8, 5.8, 5.8, 5.1], "600 K": [4.4, 4.4, 4.3, 3.9], "900 K": [3.5, 3.5, 3.5, 3.2]}, "highest_power_factor_over_relaxation_time_1e10_W_per_m_K2_s": {"300 K": 6.0, "600 K": 5.9, "900 K": 5.3}, "doping_at_that_power_factor_per_cm3": {"300 K": 5e+20, "600 K": 8e+20, "900 K": 1e+21}, "seebeck_coefficient_at_that_power_factor_microvolt_per_K": {"300 K": 189, "600 K": 197, "900 K": 199}, "gap_of_these_bands_eV": 6.3}, "structure": {"cell": {"a": 5.107, "b": 7.649, "c": 8.636, "alpha": 77.4, "beta": 77.34, "gamma": 88.23}, "sites": [["Ba", "1a", 0, 0, 0], ["Ba", "2i", 0.1185, 0.5788, 0.7406], ["Ge", "2i", 0.2708, 0.1696, 0.558], ["B", "2i", 0.3093, 0.7559, 0.2948], ["B", "2i", 0.4604, 0.3044, 0.9729], ["B", "2i", 0.4702, 0.0918, 0.2464], ["O", "2i", 0.0178, 0.7178, 0.3717], ["O", "2i", 0.1944, 0.3221, 0.9956], ["O", "2i", 0.2673, 0.1765, 0.3556], ["O", "2i", 0.2899, 0.9555, 0.6783], ["O", "2i", 0.3668, 0.9392, 0.2034], ["O", "2i", 0.3707, 0.6333, 0.1805], ["O", "2i", 0.4129, 0.7749, 0.9027], ["O", "2i", 0.4604, 0.7031, 0.4261]], "relaxed_in": "r²SCAN", "starting_structure": "a measured one from the Crystallography Open Database"}, "ground_state": {"method": "r²SCAN", "program": "dft", "energy_above_hull_meV_per_atom": 0, "magnetic_order": "none"}, "notes_on_the_results": {"notes": ["The holes are so heavy that they may hop rather than move in bands, which the calculation assumes.", "The bands are r²SCAN's, corrected by a fit to HSE06's own levels at 40 k-points. Near the edges the fit misses a point that is left out of it by about 2 meV, on average.", "The bands have a gap of 6.30 eV, against a gap of 5.08 eV in r²SCAN with spin–orbit coupling.", "Within 0.3 eV of their top, the valence bands have maxima at the zone-boundary point k = (0, 0, 0.5) (one valley). Here k is in the reciprocal axes of the conventional cell. Valleys with a barrier of under 15 meV between them count as one. Where two bands cross, the interpolation can make the crossing look like a valley.", "The sums count the calculated bands' states within 1.2 eV of the band edges, with BoltzTraP2's limit on the Fermi function's argument (fd._FD_XMAX) set to 60. For the second set, our script finds the mean squared velocity at each energy in bins of 0.005 meV, on up to eight randomly shifted k-meshes.", "BoltzTraP2 interpolated the bands from 548 k-points that symmetry leaves distinct, and misses further points near the edges by about 1 meV. The crystal's lattice planes lie up to 8.2 Å apart, so each k-point near a band edge was put on a line of 16 across the zone, at right angles to those planes. As a check, the sums were repeated with lines of half as many, and with a Fourier series that is smoother from one line to the next, each time with other random shifts. That changes the given tables of Seebeck coefficients and conductivities by 1% or less, with a coefficient's size taken as at least 86 μV/K and at most 500.", "The highest power factor is sought among the dopings of 10¹⁷ to 10²¹ per cm³ that give the coefficient the carriers' own sign, and leave the Fermi level within 0.5 eV of the gap. At 900 K it is still rising at one of those limits."]}, "run_times": {"this_property": ["r²SCAN+SOC single point with band energies, 11 runs (27 atoms, 36 k-points): from 25 s (bands at 7 k-points) to 2.4 min (bands at 82 k-points) on 16 vCPUs, summing to 12 min.", "Gaussian-process model of a hybrid's correction to the bands, 3 runs: 1 to 2 s each on 4 vCPUs (Intel Xeon), summing to 5 s.", "HSE06+SOC single point with band energies, 4 runs (27 atoms, 18 k-points, light settings): from 1.7 min (bands at 6 k-points) to 1.9 min (bands at 9 k-points) on 32 vCPUs (AMD EPYC), summing to 7.2 min.", "BoltzTraP2, band interpolation and Boltzmann transport, 3 runs (27 atoms, 12 bands): from 22 s (304 irreducible k-points) to 29 s (548 irreducible k-points) on 4 vCPUs (AMD EPYC), summing to 75 s.", "BoltzTraP2, band interpolation and search for valleys (27 atoms, 12 bands, 143 irreducible k-points): 4 s on 4 vCPUs (AMD EPYC).", "Together these used 7.3 vCPU-hours."]}}